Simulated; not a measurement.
{"material": "Pnma Co₂Si(001) on P-31m BaSb₂O₆(11-20)", "family": "metals on semiconductors and insulators", "design": {"substrate": "BaSb2O6", "film": "Co2Si", "fit": 1}, "method": "One abrupt interface between two stoichiometric slabs in vacuum, at 0 K, with the film strained to the substrate. Indices are on the axes of each space group's standard setting. Each crystal was relaxed beforehand in r²SCAN+rVV10 in VASP. The learned potential PET-MAD ranked its faces and endings, and with D3 chose the arrangement, and but for magnetic metals and some other magnets set the film's thinning and inner displacements and each slab's far face, which DFT holds as they are. r²SCAN+rVV10 in our DFT code (PAW, 480 eV, dipole correction) relaxed up to 6 Å on each side of the interface, and the same atoms of each slab alone, for up to three pairs of endings. The values are those of the pair with the highest work of separation less the cost of its two cuts, which is the potential's less what the bare slabs gain in DFT. Band edges are those of the unstrained bulk crystals in HSE06, plus any spin–orbit shift from r²SCAN in VASP, lined up by the atoms' potentials in each slab's middle, and followed to the interface along any field there.", "check_against_measurements": {"summary": "The barriers were compared with published measurements on 249 pairs, whatever face was measured and with a pair's two barriers related by its measured gap, and were 0.45 eV off for electrons and 0.53 for holes (root mean square), with the largest misses on wide gaps. Their differences between two substrates under one metal beat predicting none, though for electrons only narrowly without the gaps of over 5 eV, but those between two metals on one substrate didn't: they were 0.44 eV off against 0.38, though 70% of those measured at 0.2 eV or more had the right sign. The works were compared with those of 62 pairs, mostly from liquid drops on ceramics or glass and then raised by 28% (the median by which the solid metals' calculated surface energies exceed their liquids' measured surface tensions), and were 0.76 J/m² too high on average, most of all on nitrides, SiC and diamond, and their differences were worse than predicting none (1.04 against 0.54 J/m²). The dipole is unchecked. Where two metals' barriers were calculated to differ by 0.65 eV or more, the measured difference was typically a third of that, so a ranking of metals is the calculation's, and may not hold in real contacts. The 25 electron barriers that were calculated at 0.6 eV or less, with 1.5 eV or more for holes, were 0.5 eV too low on average. About a fifth of the library was added after this comparison: most of its magnets, ordered alloys and semimetals, every crystal of over 24 atoms, and those with Pr, Nd or a noble gas. Eleven electron barriers with those metals, seven of them Cr's, were then 0.77 eV off, or 0.43 without Cr on BN, which was 2.2 eV too low. Three more were stopped unfinished.", "properties": {"electron barrier": {"bar": "missed, with an error in a change of substrate of 0.63 eV, against a bar of 0.40 and 1.31 for predicting no change", "least_change_taken_as_resolved": "0.65 eV"}, "hole barrier": {"bar": "missed, with an error in a change of substrate of 0.80 eV, against a bar of 0.40 and 1.71 for predicting no change", "least_change_taken_as_resolved": "0.8 eV"}}, "failed": {"a barrier's change between two metals on one substrate": "an error of 0.44 eV, against a bar of 0.40 and 0.38 for predicting no change", "work of separation": "an error in a change of 1.04 J/m², against a bar of 0.45 and 0.54 for predicting no change"}}, "known_limit": "Against measurements of liquid metals on crystals with a gap, this method's works of separation did worse than predicting no change. They are those of ideal, clean faces, and can be many times the measured ones, above all on diamond, SiC and nitrides.", "warnings": ["Co₂Si is taken to have no magnetic order, and so has no spin here, whether or not r²SCAN would give it a moment.", "Nothing tests how far the two crystals would react in time, or whether this interface could be grown. Other faces, endings or oxygen contents can give very different values."], "caution": "Some of these results are doubtful; see the notes after them.", "substrate": {"formula": "BaSb2O6", "space_group": "P-31m", "lattice_lengths_A": [5.313, 5.313, 5.758], "face": "(11-20)", "cells_in_the_ending": 1, "outer_planes_before_relaxing": "O₂, O at 0.4 Å, BaSb₂ at 1.0 Å, O at 1.6 Å", "on_the_relaxed_bare_face": "each element's outermost atom lies at a depth of 0.0 Å for O, 1.0 Å for Ba and 1.1 Å for Sb", "hse06_gap_eV": 4.87, "r2scan_rvv10_gap_without_spin_orbit_coupling_eV": 3.77, "spin_orbit_coupling_included": true, "bare_ionisation_energy_eV": 8.59, "bare_electron_affinity_eV": 3.73}, "film": {"formula": "Co2Si", "space_group": "Pnma", "lattice_lengths_A": [4.798, 3.659, 6.982], "face": "(001)", "cells_in_the_ending": 1, "outer_planes_before_relaxing": "CoSi, Co at 1.1 Å, Co at 1.5 Å, CoSi at 2.4 Å", "on_the_relaxed_bare_face": "each element's outermost atom lies at a depth of 0.0 Å for Co and 0.1 Å for Si", "note": "The lattice lengths are the unstrained crystal's, and the bare levels the strained film's.", "bare_work_function_eV": 5.0}, "fit": "6 cells of Co₂Si(001) on 2 of BaSb₂O₆(11-20), with [100] along [1-100], in 106.0 Å² and 270 atoms; the film is strained by +4.9% and −4.1% in the plane and −0.3% along its normal", "values": {"electron_barrier_eV": 0.93, "hole_barrier_eV": 3.93, "work_of_separation_J_per_m2": 2.34, "shortest_distance_across_A": 1.64, "interface_dipole_eV": 0.34}, "standard_errors": {}, "definitions": {"electron_barrier_eV": "The substrate's conduction edge less the Fermi level.", "hole_barrier_eV": "The Fermi level less the substrate's valence edge.", "work_of_separation_J_per_m2": "The energy to part the interface into two relaxed slabs, with the film still strained.", "shortest_distance_across_A": "The shortest distance between an atom of the substrate and one of the film.", "interface_dipole_eV": "How far joining raises the film's levels against the substrate's, from where a common vacuum level puts them."}, "search": ["the learned potential PET-MAD, with D3's dispersion, relaxed 32 placings, and has a work of separation of 2.43 J/m² for this one", "BaSb₂O₆ ends, before relaxing and in one cell of its face, in O₂, O at 0.4 Å, BaSb₂ at 1.0 Å, O at 1.6 Å", "Co₂Si ends, before relaxing and in one cell of its face, in CoSi, Co at 1.1 Å, Co at 1.5 Å, CoSi at 2.4 Å"], "other_endings": [], "bonding": "shortest distance across 1.64 Å (Si–O, the film's atom first); contacts within 1.17 times their covalent radii and 0.7 Å of both atoms' shortest: Si–O 4.7 per nm² at 1.64–1.74 Å, Co–O 6.6 per nm² at 1.84–1.98 Å, Co–Sb 2.8 per nm² at 2.45–2.55 Å, Si–Ba 0.9 per nm² at 3.70 Å", "structure": {"cell_A": [[0.0, 9.203, 0.0], [-11.517, 0.0, 0.0], [0.0, 0.0, 46.08]], "symbols": "O O O Ba Sb Sb O O O O O O Ba Sb Sb O O O O O O Ba Sb Sb O O O O O O Ba Sb Sb O O O O O O Ba Sb Sb O O O O O O Ba Sb Sb O O O O O O Ba Sb Sb O O O O O O Ba Sb Sb O O O O O O Ba Sb Sb O O O O O O Ba Sb Sb O O O O O O Ba Sb Sb O O O O O O Ba Sb Sb O O O O O O Ba Sb Sb O O O O O O Ba Sb Sb O O O Co Si Co Co Si Co Co Si Co Co Si Co Co Si Co Co Si Co Co Si Co Co Si Co Co Si Co Co Si Co Co Si Co Co Si Co Co Si Co Co Si Co Co Si Co Co Si Co Co Si Co Co Si Co Co Si Co Co Si Co Co Si Co Co Si Co Co Si Co Co Si Co Co Si Co Co Si Co Co Si Co Co Si Co Co Si Co Co Si Co Co Si Co Co Si Co Co Si Co Co Si Co Co Si Co Co Si Co Co Si Co Co Si Co Co Si Co Co Si Co Co Si Co Co Si Co Co Si Co Co Si Co Co Si Co Co Si Co Co Si Co Co Si Co", "substrate_atoms": 126, "positions_from_the_learned_potential_A": [[-1.78, 1.76, 7.02], [-1.79, 7.44, 7.02], [-1.23, 4.6, 7.84], [-5.9, 9.2, 8.05], [-2.46, 6.14, 8.15], [-2.46, 3.06, 8.15], [-3.75, 4.6, 8.22], [-3.89, 7.27, 9.08], [-3.89, 1.93, 9.09], [-1.61, 6.41, 9.89], [-1.61, 2.8, 9.89], [-1.76, 0.0, 10.14], [-5.57, 4.6, 10.57], [-2.88, 1.54, 10.78], [-2.88, 7.66, 10.78], [-4.04, 9.2, 11.31], [-4.0, 2.83, 11.8], [-4.0, 6.38, 11.8], [-1.76, 1.77, 12.42], [-1.76, 7.43, 12.42], [-1.76, 4.6, 12.83], [-5.76, 9.2, 13.44], [-2.88, 6.14, 13.44], [-2.88, 3.07, 13.44], [-4.0, 4.6, 14.06], [-4.0, 7.43, 14.46], [-4.0, 1.77, 14.46], [-1.76, 6.37, 15.08], [-1.76, 2.83, 15.08], [-1.76, 9.2, 15.48], [-5.76, 4.6, 16.1], [-2.88, 1.53, 16.1], [-2.88, 7.67, 16.1], [-4.0, 9.2, 16.71], [-4.0, 2.83, 17.12], [-4.0, 6.37, 17.12], [-1.76, 1.77, 17.73], [-1.76, 7.43, 17.73], [-1.76, 4.6, 18.14], [-5.76, 9.2, 18.75], [-2.88, 6.14, 18.75], [-2.88, 3.07, 18.75], [-4.0, 4.6, 19.37], [-3.94, 7.46, 19.83], [-3.94, 1.74, 19.83], [-1.71, 6.29, 20.37], [-1.71, 2.88, 20.38], [-1.58, 9.18, 20.85], [-5.76, 4.56, 21.66], [-2.73, 1.54, 21.4], [-2.75, 7.62, 21.4], [-3.74, 9.18, 22.07], [-4.01, 2.59, 22.59], [-4.05, 6.56, 22.56], [-1.57, 1.89, 22.95], [-1.6, 7.2, 22.95], [-2.05, 4.54, 23.44], [-5.79, 9.2, 23.39], [-2.9, 6.16, 24.16], [-2.83, 2.9, 24.18], [-4.47, 4.64, 24.54], [-5.26, 7.99, 25.79], [-6.1, 1.24, 25.61], [-7.54, 1.76, 7.02], [-7.55, 7.44, 7.02], [-6.99, 4.6, 7.84], [-0.14, 9.2, 8.05], [-8.22, 6.14, 8.15], [-8.22, 3.06, 8.15], [-9.51, 4.6, 8.22], [-9.65, 7.27, 9.08], [-9.65, 1.93, 9.09], [-7.37, 6.41, 9.89], [-7.37, 2.8, 9.89], [-7.52, 0.0, 10.14], [-11.33, 4.6, 10.57], [-8.64, 1.54, 10.78], [-8.64, 7.66, 10.78], [-9.8, 9.2, 11.31], [-9.76, 2.83, 11.8], [-9.76, 6.38, 11.8], [-7.52, 1.77, 12.42], [-7.52, 7.43, 12.42], [-7.52, 4.6, 12.83], [0.0, 9.2, 13.44], [-8.64, 6.14, 13.44], [-8.64, 3.07, 13.44], [-9.76, 4.6, 14.06], [-9.76, 7.43, 14.46], [-9.76, 1.77, 14.46], [-7.52, 6.37, 15.08], [-7.52, 2.83, 15.08], [-7.52, 9.2, 15.48], [0.0, 4.6, 16.1], [-8.64, 1.53, 16.1], [-8.64, 7.67, 16.1], [-9.76, 9.2, 16.71], [-9.76, 2.83, 17.12], [-9.76, 6.37, 17.12], [-7.52, 1.77, 17.73], [-7.52, 7.43, 17.73], [-7.52, 4.6, 18.14], [0.0, 9.2, 18.75], [-8.64, 6.14, 18.75], [-8.64, 3.07, 18.75], [-9.76, 4.6, 19.37], [-9.73, 7.45, 19.82], [-9.73, 1.78, 19.84], [-7.52, 6.33, 20.45], [-7.5, 2.88, 20.4], [-7.42, 0.01, 20.93], [-11.49, 4.58, 21.59], [-8.59, 1.6, 21.46], [-8.61, 7.65, 21.45], [-9.66, 0.03, 22.07], [-9.73, 2.77, 22.63], [-9.84, 6.51, 22.59], [-7.35, 1.99, 22.99], [-7.51, 7.37, 23.1], [-7.7, 4.72, 23.73], [-0.1, 9.13, 23.74], [-8.77, 6.29, 24.28], [-8.57, 3.01, 24.28], [-10.1, 4.59, 24.79], [-0.16, 7.3, 25.72], [-9.78, 0.69, 25.31], [-4.09, 0.24, 39.06], [-4.1, 2.49, 38.99], [-6.01, 8.33, 38.25], [-6.01, 1.47, 37.87], [-4.09, 0.46, 36.92], [-4.09, 2.8, 36.71], [-6.01, 8.98, 35.87], [-6.01, 2.15, 35.6], [-4.09, 1.15, 34.77], [-4.09, 3.45, 34.33], [-6.01, 9.09, 33.57], [-6.01, 2.11, 33.3], [-4.09, 0.51, 32.39], [-4.09, 2.73, 32.12], [-6.0, 8.37, 31.34], [-6.02, 1.46, 30.93], [-4.09, 0.44, 30.11], [-4.07, 2.82, 29.87], [-6.0, 9.03, 28.91], [-5.99, 2.18, 28.83], [-4.07, 1.16, 27.89], [-3.95, 3.45, 27.54], [-6.11, 9.19, 26.68], [-6.13, 2.7, 26.73], [-4.09, 4.84, 39.06], [-4.1, 7.1, 38.99], [-6.01, 3.73, 38.25], [-6.01, 6.07, 37.87], [-4.09, 5.06, 36.92], [-4.09, 7.4, 36.71], [-6.01, 4.38, 35.87], [-6.01, 6.76, 35.6], [-4.09, 5.75, 34.77], [-4.09, 8.05, 34.33], [-6.01, 4.49, 33.57], [-6.01, 6.71, 33.3], [-4.09, 5.11, 32.39], [-4.09, 7.33, 32.12], [-6.01, 3.78, 31.3], [-6.01, 6.06, 30.9], [-4.13, 5.05, 30.06], [-4.08, 7.42, 29.8], [-6.04, 4.45, 28.68], [-6.02, 6.78, 28.8], [-3.98, 5.73, 27.81], [-4.02, 8.05, 27.35], [-5.16, 4.61, 26.06], [-6.06, 6.53, 26.68], [-7.93, 0.24, 39.06], [-7.93, 2.49, 38.99], [-9.85, 8.33, 38.25], [-9.85, 1.47, 37.87], [-7.93, 0.46, 36.92], [-7.93, 2.8, 36.71], [-9.85, 8.98, 35.87], [-9.85, 2.15, 35.6], [-7.93, 1.15, 34.77], [-7.93, 3.45, 34.33], [-9.85, 9.09, 33.57], [-9.85, 2.11, 33.3], [-7.93, 0.51, 32.39], [-7.93, 2.73, 32.12], [-9.85, 8.38, 31.35], [-9.85, 1.48, 30.9], [-7.93, 0.44, 30.11], [-7.95, 2.84, 29.81], [-9.89, 9.03, 28.97], [-9.88, 2.18, 28.69], [-7.95, 1.16, 27.92], [-8.15, 3.49, 27.43], [-9.61, 9.13, 26.74], [-9.87, 2.23, 26.41], [-7.93, 4.84, 39.06], [-7.93, 7.1, 38.99], [-9.85, 3.73, 38.25], [-9.85, 6.07, 37.87], [-7.93, 5.06, 36.92], [-7.93, 7.4, 36.71], [-9.85, 4.38, 35.87], [-9.85, 6.76, 35.6], [-7.93, 5.75, 34.77], [-7.93, 8.05, 34.33], [-9.85, 4.49, 33.57], [-9.85, 6.71, 33.3], [-7.93, 5.11, 32.39], [-7.93, 7.33, 32.12], [-9.85, 3.78, 31.35], [-9.84, 6.08, 30.92], [-7.91, 5.05, 30.06], [-7.94, 7.42, 29.85], [-9.89, 4.42, 28.99], [-9.86, 6.79, 28.74], [-8.08, 5.71, 27.81], [-7.88, 8.0, 27.49], [-10.08, 4.57, 26.5], [-9.96, 6.88, 26.47], [-0.25, 0.24, 39.06], [-0.26, 2.49, 38.99], [-2.17, 8.33, 38.25], [-2.17, 1.47, 37.87], [-0.25, 0.46, 36.92], [-0.25, 2.8, 36.71], [-2.17, 8.98, 35.87], [-2.17, 2.15, 35.6], [-0.25, 1.15, 34.77], [-0.25, 3.45, 34.33], [-2.17, 9.09, 33.57], [-2.17, 2.11, 33.3], [-0.25, 0.51, 32.39], [-0.25, 2.73, 32.12], [-2.17, 8.38, 31.36], [-2.17, 1.47, 30.92], [-0.26, 0.46, 30.1], [-0.25, 2.82, 29.86], [-2.18, 9.0, 28.99], [-2.15, 2.17, 28.73], [-0.28, 1.14, 27.82], [-0.22, 3.43, 27.49], [-2.22, 0.08, 26.75], [-2.13, 2.3, 26.45], [-0.25, 4.84, 39.06], [-0.26, 7.1, 38.99], [-2.17, 3.73, 38.25], [-2.17, 6.07, 37.87], [-0.25, 5.06, 36.92], [-0.25, 7.4, 36.71], [-2.17, 4.38, 35.87], [-2.17, 6.76, 35.6], [-0.25, 5.75, 34.77], [-0.25, 8.05, 34.33], [-2.17, 4.49, 33.57], [-2.17, 6.71, 33.3], [-0.25, 5.11, 32.39], [-0.25, 7.33, 32.12], [-2.17, 3.78, 31.38], [-2.19, 6.08, 30.9], [-0.25, 5.06, 30.12], [-0.27, 7.44, 29.83], [-2.15, 4.41, 29.04], [-2.15, 6.79, 28.64], [-0.22, 5.73, 27.89], [-0.26, 8.09, 27.39], [-2.06, 4.62, 26.81], [-1.94, 6.82, 26.32]], "relaxed_positions_A": [[-1.78, 1.76, 7.02], [-1.79, 7.44, 7.02], [-1.23, 4.6, 7.84], [-5.9, 9.2, 8.05], [-2.46, 6.14, 8.15], [-2.46, 3.06, 8.15], [-3.75, 4.6, 8.22], [-3.89, 7.27, 9.08], [-3.89, 1.93, 9.09], [-1.61, 6.41, 9.89], [-1.61, 2.8, 9.89], [-1.76, 0.0, 10.14], [-5.57, 4.6, 10.57], [-2.88, 1.54, 10.78], [-2.88, 7.66, 10.78], [-4.04, 9.2, 11.31], [-4.0, 2.83, 11.8], [-4.0, 6.38, 11.8], [-1.76, 1.77, 12.42], [-1.76, 7.43, 12.42], [-1.76, 4.6, 12.83], [-5.76, 9.2, 13.44], [-2.88, 6.14, 13.44], [-2.88, 3.07, 13.44], [-4.0, 4.6, 14.06], [-4.0, 7.43, 14.46], [-4.0, 1.77, 14.46], [-1.76, 6.37, 15.08], [-1.76, 2.83, 15.08], [-1.76, 9.2, 15.48], [-5.76, 4.6, 16.1], [-2.88, 1.53, 16.1], [-2.88, 7.67, 16.1], [-4.0, 9.2, 16.71], [-4.0, 2.83, 17.12], [-4.0, 6.37, 17.12], [-1.76, 1.77, 17.73], [-1.76, 7.43, 17.73], [-1.76, 4.6, 18.14], [-5.76, 9.2, 18.75], [-2.88, 6.14, 18.75], [-2.88, 3.07, 18.75], [-4.0, 4.6, 19.37], [-3.93, 7.46, 19.8], [-3.92, 1.72, 19.79], [-1.71, 6.3, 20.35], [-1.71, 2.87, 20.35], [-1.59, 9.18, 20.83], [-5.78, 4.56, 21.7], [-2.74, 1.54, 21.38], [-2.74, 7.62, 21.39], [-3.74, 9.18, 22.05], [-4.01, 2.61, 22.51], [-4.04, 6.55, 22.53], [-1.58, 1.9, 22.93], [-1.6, 7.2, 22.92], [-2.06, 4.55, 23.42], [-5.78, 9.16, 23.41], [-2.91, 6.18, 24.14], [-2.88, 2.91, 24.16], [-4.45, 4.61, 24.5], [-5.29, 7.95, 25.82], [-6.1, 1.21, 25.58], [-7.54, 1.76, 7.02], [-7.55, 7.44, 7.02], [-6.99, 4.6, 7.84], [-0.14, 9.2, 8.05], [-8.22, 6.14, 8.15], [-8.22, 3.06, 8.15], [-9.51, 4.6, 8.22], [-9.65, 7.27, 9.08], [-9.65, 1.93, 9.09], [-7.37, 6.41, 9.89], [-7.37, 2.8, 9.89], [-7.52, 0.0, 10.14], [-11.33, 4.6, 10.57], [-8.64, 1.54, 10.78], [-8.64, 7.66, 10.78], [-9.8, 9.2, 11.31], [-9.76, 2.83, 11.8], [-9.76, 6.38, 11.8], [-7.52, 1.77, 12.42], [-7.52, 7.43, 12.42], [-7.52, 4.6, 12.83], [0.0, 9.2, 13.44], [-8.64, 6.14, 13.44], [-8.64, 3.07, 13.44], [-9.76, 4.6, 14.06], [-9.76, 7.43, 14.46], [-9.76, 1.77, 14.46], [-7.52, 6.37, 15.08], [-7.52, 2.83, 15.08], [-7.52, 9.2, 15.48], [0.0, 4.6, 16.1], [-8.64, 1.53, 16.1], [-8.64, 7.67, 16.1], [-9.76, 9.2, 16.71], [-9.76, 2.83, 17.12], [-9.76, 6.37, 17.12], [-7.52, 1.77, 17.73], [-7.52, 7.43, 17.73], [-7.52, 4.6, 18.14], [0.0, 9.2, 18.75], [-8.64, 6.14, 18.75], [-8.64, 3.07, 18.75], [-9.76, 4.6, 19.37], [-9.72, 7.46, 19.79], [-9.72, 1.77, 19.82], [-7.53, 6.34, 20.42], [-7.49, 2.87, 20.37], [-7.42, 0.0, 20.91], [-11.52, 4.56, 21.64], [-8.58, 1.59, 21.45], [-8.63, 7.65, 21.44], [-9.67, 0.03, 22.03], [-9.71, 2.76, 22.6], [-9.86, 6.51, 22.55], [-7.34, 1.98, 22.96], [-7.54, 7.37, 23.08], [-7.72, 4.74, 23.67], [-0.1, 9.13, 23.72], [-8.81, 6.29, 24.27], [-8.55, 3.02, 24.27], [-10.1, 4.57, 24.75], [-0.19, 7.3, 25.72], [-9.78, 0.65, 25.3], [-4.11, 0.24, 39.09], [-4.11, 2.5, 39.02], [-6.03, 8.33, 38.28], [-6.03, 1.47, 37.89], [-4.11, 0.46, 36.95], [-4.11, 2.81, 36.73], [-6.03, 8.99, 35.9], [-6.03, 2.16, 35.63], [-4.11, 1.16, 34.8], [-4.11, 3.45, 34.36], [-6.03, 9.1, 33.6], [-6.03, 2.12, 33.32], [-4.11, 0.51, 32.42], [-4.11, 2.73, 32.14], [-6.02, 8.39, 31.35], [-6.03, 1.48, 30.95], [-4.11, 0.44, 30.12], [-4.08, 2.83, 29.88], [-6.01, 9.04, 28.94], [-6.02, 2.2, 28.83], [-4.09, 1.16, 27.89], [-3.95, 3.46, 27.56], [-6.12, 9.18, 26.68], [-6.12, 2.67, 26.72], [-4.11, 4.84, 39.09], [-4.11, 7.1, 39.02], [-6.03, 3.73, 38.28], [-6.03, 6.07, 37.89], [-4.11, 5.07, 36.95], [-4.11, 7.41, 36.73], [-6.03, 4.39, 35.9], [-6.03, 6.76, 35.63], [-4.11, 5.76, 34.8], [-4.11, 8.05, 34.36], [-6.03, 4.5, 33.6], [-6.03, 6.72, 33.32], [-4.11, 5.12, 32.42], [-4.11, 7.34, 32.14], [-6.03, 3.8, 31.31], [-6.02, 6.07, 30.9], [-4.13, 5.05, 30.07], [-4.09, 7.42, 29.82], [-6.02, 4.47, 28.7], [-6.03, 6.79, 28.77], [-3.98, 5.73, 27.79], [-4.03, 8.06, 27.34], [-5.16, 4.57, 26.04], [-6.08, 6.46, 26.67], [-7.95, 0.24, 39.09], [-7.95, 2.5, 39.02], [-9.87, 8.33, 38.28], [-9.87, 1.47, 37.89], [-7.95, 0.46, 36.95], [-7.95, 2.81, 36.73], [-9.87, 8.99, 35.9], [-9.87, 2.16, 35.63], [-7.95, 1.16, 34.8], [-7.95, 3.45, 34.36], [-9.87, 9.1, 33.6], [-9.86, 2.12, 33.32], [-7.95, 0.51, 32.42], [-7.95, 2.73, 32.14], [-9.86, 8.41, 31.36], [-9.87, 1.51, 30.92], [-7.95, 0.45, 30.11], [-7.98, 2.85, 29.85], [-9.91, 9.05, 28.98], [-9.88, 2.2, 28.67], [-7.95, 1.16, 27.93], [-8.19, 3.5, 27.47], [-9.63, 9.09, 26.74], [-9.93, 2.21, 26.37], [-7.95, 4.84, 39.09], [-7.95, 7.1, 39.02], [-9.87, 3.73, 38.28], [-9.87, 6.07, 37.89], [-7.95, 5.07, 36.95], [-7.95, 7.41, 36.73], [-9.87, 4.39, 35.9], [-9.87, 6.76, 35.63], [-7.95, 5.76, 34.8], [-7.95, 8.05, 34.36], [-9.87, 4.5, 33.6], [-9.86, 6.72, 33.32], [-7.95, 5.12, 32.42], [-7.95, 7.34, 32.14], [-9.86, 3.8, 31.36], [-9.86, 6.1, 30.93], [-7.92, 5.06, 30.05], [-7.96, 7.43, 29.87], [-9.91, 4.44, 29.0], [-9.87, 6.81, 28.73], [-8.12, 5.71, 27.77], [-7.89, 8.01, 27.51], [-10.09, 4.56, 26.49], [-9.99, 6.84, 26.46], [-0.27, 0.24, 39.09], [-0.27, 2.5, 39.02], [-2.19, 8.33, 38.28], [-2.19, 1.47, 37.89], [-0.27, 0.46, 36.95], [-0.27, 2.81, 36.73], [-2.19, 8.99, 35.9], [-2.19, 2.16, 35.63], [-0.27, 1.16, 34.8], [-0.27, 3.45, 34.36], [-2.19, 9.1, 33.6], [-2.19, 2.12, 33.32], [-0.27, 0.51, 32.42], [-0.27, 2.73, 32.14], [-2.19, 8.4, 31.37], [-2.18, 1.5, 30.92], [-0.28, 0.46, 30.1], [-0.27, 2.81, 29.87], [-2.2, 9.03, 28.98], [-2.16, 2.2, 28.68], [-0.28, 1.14, 27.79], [-0.21, 3.44, 27.52], [-2.23, 0.08, 26.74], [-2.11, 2.29, 26.4], [-0.27, 4.84, 39.09], [-0.27, 7.1, 39.02], [-2.19, 3.73, 38.28], [-2.19, 6.07, 37.89], [-0.27, 5.07, 36.95], [-0.27, 7.41, 36.73], [-2.19, 4.39, 35.9], [-2.19, 6.76, 35.63], [-0.27, 5.76, 34.8], [-0.27, 8.05, 34.36], [-2.19, 4.5, 33.6], [-2.19, 6.72, 33.32], [-0.27, 5.12, 32.42], [-0.27, 7.34, 32.14], [-2.19, 3.8, 31.38], [-2.2, 6.11, 30.92], [-0.27, 5.05, 30.15], [-0.28, 7.43, 29.84], [-2.16, 4.43, 29.04], [-2.16, 6.81, 28.64], [-0.24, 5.72, 27.89], [-0.26, 8.09, 27.38], [-2.04, 4.59, 26.8], [-1.95, 6.79, 26.33]], "largest_force_eV_per_A": 0.068}, "notes_on_the_results": {"warnings": ["The joined cell has rearranged, moving an atom of O in BaSb₂O₆ by 2.2 Å, and another search could end elsewhere.", "The crystals have begun to react or mix, and the values include that. These atoms have lost at least half of their shortest bonds to their own crystal, and are bonded to the other: 3 O of BaSb₂O₆ (from Sb to Si) and 1 O of BaSb₂O₆ (from Sb to Co).", "Co₂Si relaxed to a volume 6% under that of the measured structure from which it started."]}, "run_times": ["structure search with the learned potential PET-MAD and D3 (270 atoms): 756 s on 16 vCPUs (Intel Xeon).", "r²SCAN+rVV10 potentials and edges of a bulk crystal in our DFT code (9 atoms): 5 s on 16 vCPUs (AMD EPYC).", "HSE06 band edges of a bulk crystal in our DFT code (9 atoms): 8 s on 16 vCPUs (AMD EPYC).", "r²SCAN+rVV10 relaxation of a slab in our DFT code, 3 runs (126 to 270 atoms): 127 to 1,560 s each on 16 vCPUs (AMD EPYC, Intel Xeon).", "r²SCAN+rVV10 single point of a slab in our DFT code (270 atoms): 776 s on 60 vCPUs (Intel Xeon).", "r²SCAN+rVV10 single point of a slab in our DFT code, 2 runs (126 to 144 atoms): 218 to 453 s each on 16 vCPUs (AMD EPYC, Intel Xeon)."]}